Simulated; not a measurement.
{"formula": "Fe2Pd6Ga", "space_group": "C2/m", "property": "Bader charges", "method": {"name": "r²SCAN, with Bader's analysis of the density", "program": "our DFT code", "known_error": "In our tests on over 100 crystals, our DFT code's and VASP's mean charges of an element differed by 0.01 e in the median, and by about 0.3 e at most, in perchlorates, where our DFT code's match a calculation with all the electrons."}, "notes": ["Sites are numbered by element in the order of the structure's list, and are given only where an element's atoms differ by 0.05 e or more.", "A Bader charge is not an oxidation state: in a salt it's usually smaller, and in an alloy it also counts how the atoms share the space.", "Our own script averages the atoms' charges, and gives any maximum of the density on a bond between two like atoms of a non-metal or metalloid to those atoms.", "Electrons between the atoms, as in an electride, count as an atom's unless the density has a maximum there.", "The remaining notes are on the crystal's structure and ground state.", "r²SCAN puts the magnetic metals Cr, Fe and Co too low in energy beside many of their compounds, so one that has been made can seem unstable, most of all where that element is among its competing phases.", "r²SCAN can give a metal moments that are too large, or that the real one lacks, and can choose the wrong order."], "caution": "The crystal's structure or ground state is in some doubt; see the notes after the results.", "values": {"mean_charges_e": {"Fe": 0.7, "Pd": -0.34, "Ga": 0.63}, "charges_of_unlike_sites_e": {"Pd1": -0.4, "Pd2": -0.33, "Pd3": -0.28}, "mean_basin_volumes_Å3": {"Fe": 10.7, "Pd": 15.9, "Ga": 12.4}}, "structure": {"cell": {"a": 8.564, "b": 3.96, "c": 8.018, "beta": 108.1}, "sites": [["Fe", "4i", 0.3483, 0, 0.4384], ["Pd", "4i", 0.0228, 0, 0.3426], ["Pd", "4i", 0.3085, 0, 0.7556], ["Pd", "4i", 0.3485, 0, 0.108], ["Ga", "2a", 0, 0, 0]], "relaxed_in": "r²SCAN", "starting_structure": "a calculated one from the Alexandria database"}, "ground_state": {"method": "r²SCAN", "program": "our DFT code", "energy_above_hull_meV_per_atom": 46, "magnetic_order": "ferromagnetic", "kind_of_order_is_decided_in_this_method": false}, "notes_on_the_results": {"notes": ["The remaining notes are on the crystal's structure and ground state.", "The magnetic order is undecided, since the lowest states are too close to rank with confidence."]}, "run_times": {"this_property": ["Our DFT code, r²SCAN single point with Bader charges (9 atoms, 810 k-points, spin-polarised): 1.9 min on 16 vCPUs (Intel Xeon)."]}}